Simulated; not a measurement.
{"title": "Later ligand exchange, on hydroxylated α-Al₂O₃(0001), with 15.3 bridging OH per nm²: first Si₂Cl₆ binds at O–H and loses Cl as HCl; then the grafted group loses Cl as HCl to another O–H; and in this step the grafted group loses Cl as HCl to another O–H", "sort": "later ligand exchange", "process": "Steps of this sort occur in a precursor's half-cycle of atomic layer deposition. These molecules and this surface are one of many combinations that were calculated for comparison, and need not be a working process.", "equation": "O–H* + (O)₂Si(SiCl₃)Cl* → (O)₃Si(SiCl₃)* + HCl", "notation": "A star marks what is bound to the surface. The atoms before a grafted atom count the surface's hydrogens that its ligands have taken, and it may be bonded to more. SiCl₃ is trichlorosilyl.", "surface": "hydroxylated α-Al₂O₃(0001), with 15.3 bridging OH per nm², carrying the product of O–H* + Si₂Cl₆ → O–Si(SiCl₃)Cl₂* + HCl, and then of O–H* + O–Si(SiCl₃)Cl₂* → (O)₂Si(SiCl₃)Cl* + HCl. Its Si atom is bonded to two O of the face's own", "molecules": ["Si₂Cl₆, hexachlorodisilane (HCDS)", "HCl, hydrogen chloride"], "series": [{"series": "on several surfaces: first Si₂Cl₆ binds at X–H and loses Cl as HCl; then the grafted group loses Cl as HCl to another X–H; and in this step the grafted group loses Cl as HCl to another X–H", "what_changes": "the surface", "here": "hydroxylated α-Al₂O₃(0001), with 15.3 bridging OH per nm²"}, {"series": "on hydroxylated α-Al₂O₃(0001), with 15.3 bridging OH per nm²: first a precursor of Si binds at O–H and loses Cl as HCl; then the grafted group loses Cl as HCl to another O–H; and in this step the grafted group loses Cl as HCl to another O–H", "what_changes": "the rest of the precursor", "here": "Si₂Cl₆"}, {"series": "on hydroxylated α-Al₂O₃(0001), with 15.3 bridging OH per nm²: Si₂Cl₆ loses one Cl after another, the first as it arrives from the gas", "what_changes": "the number of ligands already lost", "here": 2}], "method": {"slab": "The slab was cut from the bulk crystal, with 4 Al–O₃–Al layers, of which the lowest is held. Each outer Al was replaced by three H. Its back is bare and relaxed. The cell has r²SCAN+rVV10's own lattice constants. For this record DFT relaxed all but the 35 held atoms of the slab's 158 (Al₄₉Si₂H₁₉O₈₄Cl₄), in a periodic cell of 12.58 by 12.58 Å at 120° (1.37 nm²) that is 25 Å high. Any DFT that went into making the slab beforehand, as for its lattice constants, was done in our DFT code, another plane-wave PAW code.", "dft": "Plane-wave PAW DFT in VASP 6.6.1, with a cutoff of 500 eV, the Γ point alone, Gaussian smearing of 0.01 eV and a dipole correction. Each gas is one molecule in a box, at the same cutoff. The PAW datasets are VASP's Al, Cl_h, H_GW, O_GW_new and Si, whose projectors are applied in real space on slabs. Structures were converged on r²SCAN+rVV10's own forces, to 0.03 eV/Å unless a doubt says otherwise, by our optimiser, in which a learned potential only chooses the next point. Each energy is then a single point from a fresh start, with its total moment held at a whole number. Where a closed shell on a slab had orbitals that polarise easily, or a narrow gap, a start with opposed moments was tried too, and a triplet if that won, if the gap was narrow or, in r²SCAN+rVV10, if one atom had filled and empty levels close together. A molecule with a small gap was tried at other total moments. Other methods began from r²SCAN+rVV10's moments, and on a slab kept an open shell's total. The lowest state is given, and that search can miss a lower one. The values in HSE06-D3(BJ), rev-vdW-DF2 and RPBE are such single points on r²SCAN+rVV10's structures, and not those methods' own minima or saddles. RPBE has no dispersion term, so can put a state that dispersion binds, as it does a large adsorbed molecule, far too high. Short launches in RPBE start each run, seed its spins, and print the charges of r²SCAN+rVV10's orbitals, which they then hold still. Their energies and forces, of which VASP can warn, aren't used.", "search": "Paths were searched with the potential PET-MAD (PET-MAD-S 1.6, learned from r²SCAN without spin), with D3(BJ) added. From 9 choices of reacting atoms it relaxed 200 poses with the bonds half made, tried to climb from 30 of them to saddles, and drove the bonds from 20 other starts, and found 23 paths, repeats included. The choices were of these sorts: at an OH bonded to two Al, with that group's own hydrogen; at an OH bonded to two Al, with the proton of a neighbour, an OH bonded to two Al. A second learned potential made 140 further searches for saddles. The path that is given began as the second potential's proposal. 9 of the lowest paths were then tried in DFT. The record gives one that runs downhill from the gas if there is one, and otherwise the lowest, preferring those without side reactions. Each saddle has a negative curvature in DFT, and was followed down on both sides. A lower path, or another reaction altogether, may exist.", "zero_point_terms": "They are harmonic, from the vibrations of 9 atoms at and around the reacting bonds, with all the others held. Each is for r²SCAN+rVV10's own states, and needn't suit a method whose value is between others. DFT's are from central differences of 0.03 Å, which soften the turning of an X–H, so that a free H₂'s or HF's reads up to about 200i cm⁻¹. "}, "known_errors": ["This sort of step missed our check against measurements. Against 4 measured apparent activation energies, of silanes with silica's OH and of water with Al–CH₃, with zero-point terms added, r²SCAN+rVV10 was off by 0.27 eV on average (31% of their mean size), and too low in 2. On the same structures the error was 0.26 eV (30%) in HSE06-D3(BJ), 0.28 eV (33%) in rev-vdW-DF2, 0.48 eV (56%) in RPBE. Of 5 differences over 0.3 eV between those cases, r²SCAN+rVV10 had the right sign in 3, and was off by 0.45 eV (55%) on average. One reference was measured in supercritical CO₂, and one is our slope through two measured rates. No barrier of a metal precursor, or on a nitride, was checked. As a rough test of energies, one molecule's ligand exchanges in r²SCAN+rVV10 released this share of a whole cycle's measured heat, which includes the film's condensation: 72% for Al₂O₃. These checks, and any counts of repeated searches, are from calculations in our DFT code, another code. On our DFT code's structures for 81 cases, VASP's barriers and energies differed from that code's by a mean 0.016 eV in r²SCAN+rVV10 (1.4% of their mean size), by 0.009 eV or less in HSE06-D3(BJ) and RPBE (under 1%), and by 0.031 eV in rev-vdW-DF2 (3%). In the 38 quickest of 64 cases that were repeated whole, r²SCAN+rVV10's values differed by a median 0.013 eV (1%). But three of those searches ended with another path or site, and had values up to fourfold, or 1.5 eV, apart.", "In 97 random steps of this kind, searched with one potential, a second search with twice the tries found a path more than 0.1 eV lower, or one with no barrier, in 16, where barriers averaged 0.9 eV. Three slower ones hadn't ended, and neither search can find a mechanism that wasn't among its routes.", "In our DFT code, a finer k-mesh moved barriers and reaction energies by under 0.01 eV on average (under 1%), and by 0.17 eV at most.", "Energies are electronic ones, extrapolated to no smearing, with no zero-point, thermal or entropy terms and no spin–orbit coupling. They hold for this slab and coverage, and the slab's size wasn't varied for this case."], "doubts": ["Some of these results are doubtful; see the notes after them."], "reacting_bonds": {"site_and_mechanism": "at an OH bonded to two Al, with that group's own hydrogen", "bonds_to_form": ["H149–Cl158", "Si153–O128"], "bonds_to_break": ["O128–H149", "Si153–Cl158"]}, "outcome": "Three saddles were found on the path. The path's largest rise is from the surface before the step to the products apart.", "values": [{"quantity": "barrier", "definition": "The energy of saddle 3 less that of the surface before the step. It's the path's largest rise from a minimum to a later saddle. The path itself starts 0.08 eV above the latter, and no barrier between those two was calculated. In RPBE, another of the path's saddles or minima gives a larger value, which is the one given.", "eV": {"r²SCAN+rVV10": 0.73, "HSE06-D3(BJ)": 0.68, "rev-vdW-DF2": 0.65, "RPBE": 0.4}, "agreement": "The slab's 3 methods with dispersion span 0.08 eV, or 11% of r²SCAN+rVV10's value.", "zero_point_term_to_add_eV": {"r²SCAN+rVV10": -0.13}}, {"quantity": "reverse barrier, out of an earlier well", "definition": "The energy of saddle 1 less that of intermediate 1. It's the largest such rise on the way back from the path's end. In RPBE, another of the path's saddles or minima gives a larger value, which is the one given. Intermediate 1 comes before the step's own change is complete, and from the path's end back to it the largest rise is only 0.22 eV in r²SCAN+rVV10.", "eV": {"r²SCAN+rVV10": 0.25, "HSE06-D3(BJ)": 0.25, "rev-vdW-DF2": 0.21, "RPBE": 0.32}, "agreement": "The slab's 3 methods with dispersion span 0.04 eV, or 16% of r²SCAN+rVV10's value.", "zero_point_term_to_add_eV": {"r²SCAN+rVV10": -0.01}}, {"quantity": "largest rise", "definition": "Each method's own largest rise from one state to a later one, between the reactants and the products, among the states that it calculated. In r²SCAN+rVV10 it's from the surface before the step to the products apart.", "eV": {"r²SCAN+rVV10": 1.09, "HSE06-D3(BJ)": 1.07, "rev-vdW-DF2": 0.99, "RPBE": 0.4}, "agreement": "The slab's 3 methods with dispersion span 0.10 eV, or 9% of r²SCAN+rVV10's value.", "zero_point_term_to_add_eV": {"r²SCAN+rVV10": -0.15}}, {"quantity": "reaction energy", "definition": "The energy of the products apart less that of the surface before the step. It's negative where the step releases energy. The surface after was relaxed from this path's end, and may not be in its lowest form.", "eV": {"r²SCAN+rVV10": 1.09, "HSE06-D3(BJ)": 1.07, "rev-vdW-DF2": 0.99, "RPBE": 0.12}, "agreement": "The slab's 3 methods with dispersion agree on the sign, and span 0.10 eV, or 9% of r²SCAN+rVV10's value. RPBE, without dispersion, has the same sign as r²SCAN+rVV10.", "zero_point_term_to_add_eV": {"r²SCAN+rVV10": -0.15}}, {"quantity": "reaction energy to the lowest product found", "definition": "The same equation's energy, to the lowest product of a separate search over sites and conformers, which a learned potential proposed and DFT relaxed. No path to that product was calculated. This case's series take this value. Its route or site, before it relaxed: at an OH bonded to two Al, with that group's own hydrogen.", "eV": {"r²SCAN+rVV10": 0.94, "HSE06-D3(BJ)": 0.91, "rev-vdW-DF2": 0.88, "RPBE": 0.12}, "agreement": "The slab's 3 methods with dispersion agree on the sign, and span 0.06 eV, or 6% of r²SCAN+rVV10's value. RPBE, without dispersion, has the same sign as r²SCAN+rVV10."}, {"quantity": "reaction energy before anything leaves", "definition": "The energy of the path's end less that of the surface before the step.", "eV": {"r²SCAN+rVV10": 0.73, "HSE06-D3(BJ)": 0.67, "rev-vdW-DF2": 0.64, "RPBE": 0.08}, "agreement": "The slab's 3 methods with dispersion agree on the sign, and span 0.09 eV, or 12% of r²SCAN+rVV10's value. RPBE, without dispersion, has the same sign as r²SCAN+rVV10.", "zero_point_term_to_add_eV": {"r²SCAN+rVV10": -0.12}}, {"quantity": "desorption energy of what leaves", "definition": "The energy of the products apart less that of the path's end. It includes the surface's relaxation afterwards, and no barrier to it was searched for.", "eV": {"r²SCAN+rVV10": 0.36, "HSE06-D3(BJ)": 0.4, "rev-vdW-DF2": 0.36, "RPBE": 0.04}, "agreement": "The slab's 3 methods with dispersion agree on the sign, and span 0.04 eV, or 11% of r²SCAN+rVV10's value. RPBE, without dispersion, has the same sign as r²SCAN+rVV10.", "zero_point_term_to_add_eV": {"r²SCAN+rVV10": -0.04}}], "rate_constants": {"about": "log₁₀ of rates in s⁻¹ over one saddle at one site, by harmonic transition-state theory. Each takes its method's energies, and r²SCAN+rVV10's quantum vibrations of the atoms that the zero-point terms cover, with those under 50 cm⁻¹ raised to that. The spread is that of the methods with dispersion. It isn't the whole error, since tunnelling, other paths, anharmonic motion and the other atoms' entropy are left out. None is given where a barrier is too low for the theory, or from a molecule that the method binds by under 3kT. They haven't been checked against measurements, and aren't rates of growth or etching.", "tables": [{"of": "From the surface before the step over saddle 3. In RPBE another saddle or minimum gives a larger rise, so there the step is probably slower. The products lie above this saddle, so the whole step can be far slower.", "rates": [{"celsius": 100, "log10_per_second": {"r²SCAN+rVV10": 5.6, "HSE06-D3(BJ)": 6.3, "rev-vdW-DF2": 6.7, "RPBE": null}, "spread_in_decades": 1.1}, {"celsius": 200, "log10_per_second": {"r²SCAN+rVV10": 7.5, "HSE06-D3(BJ)": 8.0, "rev-vdW-DF2": 8.3, "RPBE": null}, "spread_in_decades": 0.8}, {"celsius": 300, "log10_per_second": {"r²SCAN+rVV10": 8.7, "HSE06-D3(BJ)": 9.2, "rev-vdW-DF2": 9.4, "RPBE": null}, "spread_in_decades": 0.7}, {"celsius": 400, "log10_per_second": {"r²SCAN+rVV10": 9.6, "HSE06-D3(BJ)": 10.0, "rev-vdW-DF2": 10.2, "RPBE": null}, "spread_in_decades": 0.6}]}, {"of": "Backwards from intermediate 1 over saddle 1. In RPBE another saddle or minimum gives a larger rise, so there the step is probably slower.", "rates": [{"celsius": 100, "log10_per_second": {"r²SCAN+rVV10": 9.1, "HSE06-D3(BJ)": 9.1, "rev-vdW-DF2": 9.6, "RPBE": null}, "spread_in_decades": 0.5}, {"celsius": 200, "log10_per_second": {"r²SCAN+rVV10": 9.8, "HSE06-D3(BJ)": 9.8, "rev-vdW-DF2": 10.2, "RPBE": null}, "spread_in_decades": 0.4}, {"celsius": 300, "log10_per_second": {"r²SCAN+rVV10": 10.3, "HSE06-D3(BJ)": 10.3, "rev-vdW-DF2": 10.6, "RPBE": null}, "spread_in_decades": 0.3}, {"celsius": 400, "log10_per_second": {"r²SCAN+rVV10": 10.6, "HSE06-D3(BJ)": 10.6, "rev-vdW-DF2": 10.9, "RPBE": null}, "spread_in_decades": 0.3}]}]}, "notes": ["Where two minima follow each other on the path, the saddle between them wasn't located. They can differ in conformation or in bonding.", "HSE06-D3(BJ)'s exact exchange is on VASP's coarser grid (PRECFOCK = Fast). "], "states": {"about": "All of these are r²SCAN+rVV10's, unless a key names another method. An atom's number is its place in the cell, and a bonded neighbour is any atom within about 1.3 times the sum of the covalent radii, which at a saddle can be a mere contact. Energies count from the surface before the step, with any arriving gas far away. An imaginary wavenumber is from DFT's curvature along a direction that the optimiser's model gave, so its size is roughly a lower limit. Stiff vibrations are the harmonic ones above 1300 cm⁻¹, of the atoms around the reacting bonds alone. A slab's gap and edges are those of the whole thin slab at its k-points, surface states and underside included, so they aren't the material's own. Where a molecule has no bound empty level, its LUMO is a state of its box. The dipole is the whole cell's, and is positive where its positive end is on top. Bader's charges are from VASP's smooth valence density, in basins that critic2 found, and in tests lay up to 0.23 e from those of our DFT code (about 6% of Si's, and 10% of H's). Bader's charges are left out where their basins were doubtful, and on a slab with covalent bonds between like atoms, where their signs can mislead. Hirshfeld's are on another scale, and are usually several times smaller. ", "in_order": [{"state": "the surface before the step", "is": "a minimum", "energy_eV": 0.0, "lengths_Å": {"H149–Cl158": 4.9, "Si153–O128": 2.46, "O128–H149": 0.98, "Si153–Cl158": 2.09}, "stiff_vibrations_per_cm": [3495], "bonded_neighbours_Å": {"H149": "O128 0.98", "Cl158": "Si153 2.09"}, "bader_charges_e": {"O128": -1.52, "H149": 0.69, "Si153": 2.67, "Cl158": -0.76}, "hirshfeld_charges_e": {"O128": -0.26, "H149": 0.12, "Si153": 0.39, "Cl158": -0.11}, "gap_eV": {"r²SCAN+rVV10": 4.78, "HSE06-D3(BJ)": 5.85}, "band_edges_from_the_vacuum_eV": {"r²SCAN+rVV10": {"highest_filled": -6.58, "lowest_empty": -1.81}, "HSE06-D3(BJ)": {"highest_filled": -7.36, "lowest_empty": -1.51}}, "dipole_e_Å": 0.08}, {"state": "the path's start", "is": "a minimum", "energy_eV": 0.08, "lengths_Å": {"H149–Cl158": 4.9, "Si153–O128": 2.43, "O128–H149": 0.98, "Si153–Cl158": 2.1}}, {"state": "saddle 1", "is": "a saddle", "energy_eV": 0.56, "lengths_Å": {"H149–Cl158": 3.7, "Si153–O128": 1.81, "O128–H149": 0.99, "Si153–Cl158": 2.16}, "angles_deg": {"O128–H149–Cl158": 75, "Si153–Cl158–H149": 38, "H149–O128–Si153": 115, "Cl158–Si153–O128": 128}, "stiff_vibrations_per_cm": [3320], "bonded_neighbours_Å": {"H149": "O128 0.99", "Cl158": "Si153 2.16"}, "bader_charges_e": {"O128": -1.56, "H149": 0.7, "Si153": 2.8, "Cl158": -0.75}, "hirshfeld_charges_e": {"O128": -0.2, "H149": 0.14, "Si153": 0.39, "Cl158": -0.15}, "gap_eV": {"r²SCAN+rVV10": 5.04, "HSE06-D3(BJ)": 5.55}, "dipole_e_Å": -0.3, "other_bonds_since_the_reactants": "Al100–O128 parted"}, {"state": "intermediate 1", "is": "a minimum", "energy_eV": 0.31, "lengths_Å": {"H149–Cl158": 2.7, "Si153–O128": 1.76, "O128–H149": 0.99, "Si153–Cl158": 2.3}, "stiff_vibrations_per_cm": [3332], "bonded_neighbours_Å": {"H149": "O128 0.99", "Cl158": "Si153 2.30"}, "bader_charges_e": {"O128": -1.56, "H149": 0.7, "Si153": 2.69, "Cl158": -0.75}, "hirshfeld_charges_e": {"O128": -0.19, "H149": 0.14, "Si153": 0.39, "Cl158": -0.19}, "gap_eV": {"r²SCAN+rVV10": 4.94, "HSE06-D3(BJ)": 5.77}, "dipole_e_Å": -0.21, "other_bonds_since_the_reactants": "Al100–O128 parted"}, {"state": "saddle 2", "is": "a saddle", "energy_eV": 0.56, "lengths_Å": {"H149–Cl158": 2.06, "Si153–O128": 1.7, "O128–H149": 1.0, "Si153–Cl158": 3.14}, "angles_deg": {"O128–H149–Cl158": 135, "Si153–Cl158–H149": 45, "H149–O128–Si153": 108, "Cl158–Si153–O128": 65}, "stiff_vibrations_per_cm": [3105], "bonded_neighbours_Å": {"O128": "H149 1.00, Si153 1.70, Al109 1.91", "H149": "O128 1.00", "Cl158": "none"}, "bader_charges_e": {"O128": -1.56, "H149": 0.68, "Si153": 2.4, "Cl158": -0.75}, "hirshfeld_charges_e": {"O128": -0.19, "H149": 0.12, "Si153": 0.42, "Cl158": -0.33}, "gap_eV": {"r²SCAN+rVV10": 4.9, "HSE06-D3(BJ)": 5.76}, "dipole_e_Å": -0.29, "other_bonds_since_the_reactants": "Al100–O128 parted"}, {"state": "intermediate 2", "is": "a minimum", "energy_eV": 0.53, "lengths_Å": {"H149–Cl158": 1.84, "Si153–O128": 1.68, "O128–H149": 1.03, "Si153–Cl158": 3.43}, "other_bonds_since_the_reactants": "Al100–O128 parted"}, {"state": "intermediate 3", "is": "a minimum", "energy_eV": 0.34, "lengths_Å": {"H149–Cl158": 1.73, "Si153–O128": 1.67, "O128–H149": 1.08, "Si153–Cl158": 3.88}, "other_bonds_since_the_reactants": "Al100–O128 parted"}, {"state": "saddle 3", "is": "a saddle", "energy_eV": 0.73, "lengths_Å": {"H149–Cl158": 1.29, "Si153–O128": 1.6, "O128–H149": 2.85, "Si153–Cl158": 4.64}, "angles_deg": {"O128–H149–Cl158": 118, "Si153–Cl158–H149": 29, "H149–O128–Si153": 103, "Cl158–Si153–O128": 43}, "stiff_vibrations_per_cm": [2825], "bonded_neighbours_Å": {"O128": "Si153 1.60, Al109 1.83", "H149": "Cl158 1.29", "Cl158": "H149 1.29"}, "bader_charges_e": {"O128": -1.61, "H149": 0.34, "Si153": 2.83, "Cl158": -0.34}, "hirshfeld_charges_e": {"O128": -0.34, "H149": 0.09, "Si153": 0.38, "Cl158": -0.02}, "gap_eV": {"r²SCAN+rVV10": 5.12, "HSE06-D3(BJ)": 6.06}, "dipole_e_Å": 0.14, "other_bonds_since_the_reactants": "Al100–O128 parted"}, {"state": "the path's end", "is": "a minimum", "energy_eV": 0.73, "lengths_Å": {"H149–Cl158": 1.29, "Si153–O128": 1.6, "O128–H149": 3.32, "Si153–Cl158": 4.82}, "stiff_vibrations_per_cm": [2762], "bonded_neighbours_Å": {"O128": "Si153 1.60, Al109 1.82", "H149": "Cl158 1.29", "Cl158": "H149 1.29"}, "bader_charges_e": {"O128": -1.62, "H149": 0.34, "Si153": 2.84, "Cl158": -0.35}, "hirshfeld_charges_e": {"O128": -0.33, "H149": 0.08, "Si153": 0.38, "Cl158": -0.03}, "gap_eV": {"r²SCAN+rVV10": 5.12, "HSE06-D3(BJ)": 6.02}, "dipole_e_Å": 0.19, "other_bonds_since_the_reactants": "Al100–O128 parted"}, {"state": "the surface after the step", "is": "a minimum", "lengths_Å": {"Si153–O128": 1.6}, "bonded_neighbours_Å": {"O128": "Si153 1.60, Al109 1.82"}, "bader_charges_e": {"O128": -1.62, "Si153": 2.78}, "hirshfeld_charges_e": {"O128": -0.33, "Si153": 0.39}, "gap_eV": {"r²SCAN+rVV10": 5.15, "HSE06-D3(BJ)": 6.05}, "band_edges_from_the_vacuum_eV": {"r²SCAN+rVV10": {"highest_filled": -6.43, "lowest_empty": -1.28}, "HSE06-D3(BJ)": {"highest_filled": -7.2, "lowest_empty": -1.15}}, "dipole_e_Å": 0.18, "other_bonds_since_the_reactants": "Al100–O128 parted"}, {"state": "the leaving gas", "is": "a molecule of HCl", "lengths_Å": {"H149–Cl158": 1.28}, "stiff_vibrations_per_cm": [2972], "bonded_neighbours_Å": {"H149": "Cl158 1.28", "Cl158": "H149 1.28"}, "bader_charges_e": {"H149": 0.28, "Cl158": -0.28}, "hirshfeld_charges_e": {"H149": 0.11, "Cl158": -0.11}, "homo_lumo_gap_eV": {"r²SCAN+rVV10": 7.8, "HSE06-D3(BJ)": 8.31}}]}, "structures": {"about": "Positions in Å of the reacting groups and the atoms that hold them, with the vacuum along +z. The slab is periodic in its plane, so two bonded atoms may be printed a cell apart. The minima and saddles are r²SCAN+rVV10's."}, "notes_on_the_results": {"doubts": ["At saddle 3 none of the step's own bonds is clearly forming or breaking: each is either well beyond a bond's length or little changed by the unstable mode, in which H149 moves most. So it's either a very loose saddle or that of another motion on the way, such as a group's turning. Values that rest on it are this path's, and a better path may lie lower."]}, "run_times": ["search for the lowest product with the learned potential PET-MAD and D3(BJ), 3 runs (158 to 162 atoms): 325 to 816 s each on 16 vCPUs (AMD EPYC, Intel Xeon).", "first guesses at the step's saddles with the learned potential PET-MAD and D3(BJ), 3 runs (158 to 162 atoms): 576 to 878 s each on 16 vCPUs (AMD EPYC).", "relaxations with a learned potential, and not DFT, 3 runs (156 to 160 atoms): 19 to 45 s each on one shared H100.", "checks of the proposed structures with the learned potential PET-MAD and D3(BJ), 4 runs (158 to 162 atoms): 48 to 164 s each on 8 vCPUs (AMD EPYC, Intel Xeon).", "r²SCAN+rVV10 relaxation in VASP, with the learned potential PET-MAD choosing the steps, 19 runs (154 to 160 atoms): 363 to 1,058 s each on 32 vCPUs (AMD EPYC, Intel Xeon).", "r²SCAN+rVV10 single point in VASP, after a rough start in RPBE, 27 runs (154 to 160 atoms): 240 to 732 s each on 32 vCPUs (AMD EPYC, Intel Xeon).", "r²SCAN+rVV10 relaxation of a molecule in VASP, with the learned potential PET-MAD choosing the steps, 2 runs (2 to 8 atoms): 102 to 668 s each on 8 vCPUs (AMD EPYC).", "r²SCAN+rVV10 single point of a molecule in VASP, after a rough start in RPBE, 2 runs (2 to 8 atoms): 132 to 175 s each on 8 vCPUs (AMD EPYC).", "relaxations with the learned potential PET-MAD and D3(BJ), 3 runs (156 to 160 atoms): 54 to 397 s each on 16 vCPUs (AMD EPYC, Intel Xeon).", "search for the step's paths with the learned potential PET-MAD and D3(BJ) (158 atoms): 14,550 s on 16 vCPUs (AMD EPYC).", "searches for saddles and their ends with a learned potential, and not DFT, 3 runs (158 atoms): 10 to 155 s each on one shared H100.", "turning groups about their bonds, with no energies: 2 s on 4 vCPUs (Intel Xeon).", "r²SCAN+rVV10 search for saddles and their ends in VASP, with the learned potential PET-MAD choosing the steps (158 atoms): 55,234 s on 32 vCPUs (Intel Xeon).", "rev-vdW-DF2 single point in VASP, after a rough start in RPBE, 8 runs (156 to 158 atoms): 239 to 474 s each on 16 vCPUs (AMD EPYC, Intel Xeon).", "RPBE single point in VASP, after a rough start in RPBE, 8 runs (156 to 158 atoms): 186 to 271 s each on 16 vCPUs (AMD EPYC, Intel Xeon).", "HSE06-D3(BJ) single point in VASP, after a rough start in RPBE, 8 runs (156 to 158 atoms): 530 to 1,160 s each on 32 vCPUs (AMD EPYC, Intel Xeon).", "rev-vdW-DF2 single point of a molecule in VASP, after a rough start in RPBE (2 atoms): 38 s on 8 vCPUs (AMD EPYC).", "RPBE single point of a molecule in VASP, after a rough start in RPBE (2 atoms): 20 s on 8 vCPUs (AMD EPYC).", "HSE06-D3(BJ) single point of a molecule in VASP, after a rough start in RPBE (2 atoms): 29 s on 8 vCPUs (AMD EPYC).", "r²SCAN+rVV10 force constants by finite differences in VASP, 7 runs (156 to 158 atoms): 4,613 to 7,138 s each on 32 vCPUs (AMD EPYC, Intel Xeon).", "r²SCAN+rVV10 force constants by finite differences in VASP (2 atoms): 282 s on 8 vCPUs (AMD EPYC)."]}